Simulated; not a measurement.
{"formula": "Hf2NbGe", "space_group": "P4/mmm", "property": "optical response and colour of a metal", "method": {"name": "r²SCAN", "program": "dft", "known_error": "In our tests on 21 metals, its reflectance near 633 nm missed the measured one by 4 percentage points in the median, but by 19 to 28 in copper, TiN and AuAl₂, and in an earlier test by 38 in VN."}, "notes": ["The spectrum is that of independent particles, without local fields or spin–orbit coupling. The free electrons' damping isn't calculated, but taken as 0.1 eV. The transitions between bands are smeared by 0.1 eV, and their lifetimes, which would smooth peaks and dips, are left out.", "A reflectance is a flat surface's at normal incidence, and the colour is that of its mirror reflection in daylight. They and ε are means over polarisations. The film is free-standing and has that mean ε, and the sunlight is AM1.5G. The sphere is far smaller than the wavelength, and a value for a range is a mean over photon energy. The dip is the lowest clear local minimum from 390 to 750 nm, and its place is only rough.", "The lowest plasmon is taken as the first energy at which ε₁ rises through zero with an ε₂ under 2, or under 5 if that zero is sharp. The strongest peak of energy loss can lie far higher. Over 8 eV ε₁ often grazes zero, so the plasmon can be many eV wide, and another zero could have counted. Its energy hasn't been tested against measurement."], "structure": {"cell": {"a": 3.511, "c": 6.138}, "sites": [["Hf", "2g", 0, 0, 0.2569], ["Nb", "1c", 0.5, 0.5, 0], ["Ge", "1d", 0.5, 0.5, 0.5]], "relaxed_in": "r²SCAN", "starting_structure": "a guess, made by putting other elements into a known structure and scaling its cell"}, "values": {"unscreened_plasma_energy_of_free_electrons_eV": 4.11, "least_unscreened_plasma_energy_over_polarisations_eV": 3.76, "polarisation_of_plasmon_and_onset": "across c", "lowest_plasmon_eV": 18.98, "interband_onset_eV": null, "reflectance_percent": {"450 nm": 50, "550 nm": 49, "633 nm": 52, "650 nm": 53}, "permittivity_at_633_nm": {"ε1": 3.9, "ε2": 21}, "dip_in_reflectance": {"wavelength_nm": 540, "reflectance_percent": 49}, "interband_ε2": {"0.5 eV": 45, "0.75 eV": 42, "1 eV": 34, "1.25 eV": 29, "1.5 eV": 28, "2 eV": 20, "3 eV": 20, "5 eV": 10}, "colour_CIELAB": {"L*": 76, "a*": 2, "b*": -1, "C*": 2}, "sunlight_absorbed_by_an_opaque_piece_percent": 44, "daylight_through_a_10_nm_film_percent": 23, "width_of_hyperbolic_range_eV": 0.0, "absorption_of_a_small_sphere_in_water_um2_per_um3": {"400 to 700 nm": 12, "700 to 1350 nm": 5.0}, "mean_interband_ε2_from_800_to_2500_nm": 34}, "ground_state": {"method": "r²SCAN", "program": "dft", "energy_above_hull_meV_per_atom": 174, "magnetic_order": "none"}, "notes_on_the_results": {"notes": ["The free electrons' plasma energy is 4.11 eV (4.3 across c and 3.8 along c). The plasmon is given for light polarised across c, where the crystal conducts best. That polarisation's ε₁ first rises through zero at 1.10 eV, but with an ε₂ of 27 that is too damped to count as a plasmon. The lowest zero that is sharp, or has little loss, is the plasmon at 18.98 eV.", "For light polarised across c, the ε₂ of the transitions between bands is already over 1 at 0.3 eV, the lowest energy that is looked at, so no onset is given. A clear window, in which it stays under 1 just above the plasmon, is looked for only where the plasmon lies under 5 eV.", "At 633 nm, by axis, ε is 6.0 + 22i across c and −0.33 + 18i along c.", "The absorption of a small sphere of it in water has no strong, clear peak between 0.5 and 5 eV, but rises to 51 μm² per μm³ by 5 eV. The sphere's plasmon needs ε₁ near −3.5 and a small ε₂.", "From 1.53 eV to 1.97 eV, ε₁ is negative for one polarisation and positive for another, and that is the widest of several such stretches. But to count as hyperbolic it has to be larger in size than ε₂ in both, and no such range is 0.05 eV wide. Within that stretch it comes nearest at 1.64 eV, where ε is 2.9 + 22i across c and −2.5 + 27i along c."]}, "run_times": {"this_property": ["r²SCAN single point with independent-particle optics (4 atoms, 720 k-points, 180-point k-mesh for the optics, 78 bands, k·p interpolation between the k-points): 41 s on 4 vCPUs (AMD EPYC)."]}}